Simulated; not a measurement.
{"formula": "AgCo(SeO4)2", "space_group": "C2/m", "property": "effective masses", "method": {"name": "r²SCAN+U without spin–orbit coupling or phonons, as the bare bands' conductivity masses, averaged over each edge's carriers at 300 K", "program": "The DFT code and BoltzTraP2 26.3.1"}, "notes": ["A carrier's mass is the harmonic mean over directions.", "The distance to the next band is the least at one k-point, among the states within 0.1 eV of the edge.", "The moments are held in their order, which a real crystal may have lost at 300 K. Another order, even of nearly the same energy, can halve or double a heavy mass.", "These masses can depend strongly on the U, and with the same U two codes differed by a quarter in one of our tests. Real carriers in such a crystal may hop as small polarons, which are left out.", "The remaining notes are on the crystal's structure and ground state.", "r²SCAN+U can choose the wrong magnetic order, or give one to a crystal that really has none."], "caution": "Some of these results are doubtful; see the notes after them.", "values": {"electron_mass_mₑ": 1.9, "electron_masses_by_direction_mₑ": {"along b": 1.2, "along a": 1.8, "normal to the ab plane": 6.5}, "electron_density_of_states_mass_mₑ": 2.8, "effective_density_of_conduction_states_at_300_K_per_cm3": 1.2e+20, "distance_to_the_next_conduction_band_of_its_spin_eV": 2.94, "hole_mass_mₑ": 4.2, "hole_masses_by_direction_mₑ": {"along c": 2.1, "along b": 5.0, "normal to the bc plane": 24}, "hole_density_of_states_mass_mₑ": 5.0, "effective_density_of_valence_states_at_300_K_per_cm3": 2.8e+20, "distance_to_the_next_valence_band_of_its_spin_eV": 0.03}, "structure": {"cell": {"a": 8.235, "b": 5.525, "c": 7.002, "beta": 92.13}, "sites": [["Ag", "2a", 0, 0, 0], ["Co", "2c", 0, 0, 0.5], ["Se", "4i", 0.3514, 0, 0.2698], ["O", "4i", 0.2392, 0, 0.4572], ["O", "4i", 0.2542, 0, 0.0595], ["O", "8j", 0.0306, 0.2556, 0.7232]], "relaxed_in": "r²SCAN+U (U = 2.3 eV on Co)", "starting_structure": "a calculated one, made by putting other elements into a structure from the Materials Project or the Crystallography Open Database and relaxing it with the learned potential PET-OMat"}, "ground_state": {"method": "r²SCAN+U", "program": "dft", "energy_above_hull_meV_per_atom": 4, "magnetic_order": "antiferromagnetic"}, "notes_on_the_results": {"notes": ["The gap of these bands, 0.36 eV, is well under HSE06's, 1.01, but HSE06 can overstate the gaps of such compounds, so either may be the nearer.", "The real crystal may be a metal, without these band edges.", "The magnetic cell is twice as large as the crystal's primitive cell. That folds the bands, so the next band can be the same one, brought from another wavevector.", "The remaining notes are on the crystal's structure and ground state.", "The crystal has moments on Ag, which has no U, and in our tests on such compounds the gap in r²SCAN+U was typically a third of HSE06's."], "on_the_method": {"known_error": "We have no test on magnets or on bands as narrow as its holes', whose masses depend strongly on the functional and the U, and whose real carriers often hop as small polarons."}}, "run_times": {"this_property": ["r²SCAN+U single point with band energies, 5 runs (24 atoms, 120 k-points, spin-polarised): from 22 s (bands at 55 k-points) to 71 s (bands at 320 k-points) on 16 vCPUs (AMD EPYC), summing to 4.3 min.", "BoltzTraP2, band interpolation and Boltzmann transport (24 atoms, 12 bands, 552 irreducible k-points): 5 s on 4 vCPUs (AMD EPYC).", "Together these used 69 vCPU-minutes."]}}